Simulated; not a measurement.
{"formula": "AuSnGeAs", "space_group": "R3m", "property": "Bader charges", "method": {"name": "r²SCAN+rVV10, with Bader's analysis of the density", "program": "our DFT code", "known_error": "In our tests on over 100 crystals, our DFT code's and VASP's mean charges of an element differed by 0.01 e in the median, and by about 0.3 e at most, in perchlorates, where our DFT code's match a calculation with all the electrons."}, "notes": ["A Bader charge is not an oxidation state: in a salt it's usually smaller, and in an alloy it also counts how the atoms share the space.", "Our own script averages the atoms' charges, and gives any maximum of the density on a bond between two like atoms of a non-metal or metalloid to those atoms.", "Electrons between the atoms, as in an electride, count as an atom's unless the density has a maximum there.", "The values leave out spin–orbit coupling."], "values": {"mean_charges_e": {"Au": -0.68, "Sn": 0.69, "Ge": 0.49, "As": -0.5}, "mean_basin_volumes_Å3": {"Au": 28.6, "Sn": 25.1, "Ge": 19.8, "As": 27.4}}, "structure": {"cell": {"a": 3.855, "c": 23.494}, "sites": [["Au", "3a", 0, 0, 0], ["Sn", "3a", 0, 0, 0.3967], ["Ge", "3a", 0, 0, 0.8955], ["As", "3a", 0, 0, 0.5139]], "relaxed_in": "r²SCAN+rVV10", "starting_structure": "a calculated one from the Alexandria database"}, "ground_state": {"method": "r²SCAN+rVV10", "program": "our DFT code", "energy_above_hull_meV_per_atom": 126, "magnetic_order": "none"}, "notes_on_the_results": {"notes": ["The remaining notes are on the crystal's structure and ground state.", "The crystal's relaxation began in space group Cm with 4 atoms in the primitive cell, and ended within 0.03 Å of the higher symmetry of space group R3m."]}, "run_times": {"this_property": ["Our DFT code, r²SCAN+rVV10 single point with Bader charges (4 atoms, 2,268 k-points): 24 s on 16 vCPUs (AMD EPYC)."]}}